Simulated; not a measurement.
{"formula": "La2YRu", "space_group": "Cmcm", "property": "optical response and colour of a metal", "method": {"name": "r²SCAN", "program": "dft", "known_error": "In our tests on 21 metals, its reflectance near 633 nm missed the measured one by 4 percentage points in the median, but by 19 to 28 in copper, TiN and AuAl₂, and in an earlier test by 38 in VN."}, "notes": ["The spectrum is that of independent particles, without local fields or spin–orbit coupling. The free electrons' damping isn't calculated, but taken as 0.1 eV. The transitions between bands are smeared by 0.1 eV, and their lifetimes, which would smooth peaks and dips, are left out.", "A reflectance is a flat surface's at normal incidence, and the colour is that of its mirror reflection in daylight. They and ε are means over polarisations. The film is free-standing and has that mean ε, and the sunlight is AM1.5G. The sphere is far smaller than the wavelength, and a value for a range is a mean over photon energy. The dip is the lowest clear local minimum from 390 to 750 nm, and its place is only rough.", "r²SCAN misplaces the f levels of La, so the transitions from or to them are unreliable.", "The lowest plasmon is taken as the first energy at which ε₁ rises through zero with an ε₂ under 2, or under 5 if that zero is sharp. The strongest peak of energy loss can lie far higher. Over 8 eV ε₁ often grazes zero, so the plasmon can be many eV wide, and another zero could have counted. Its energy hasn't been tested against measurement."], "structure": {"cell": {"a": 4.081, "b": 12.197, "c": 9.513}, "sites": [["La", "8f", 0, 0.1405, 0.0725], ["Y", "4c", 0, 0.4153, 0.25], ["Ru", "4c", 0, 0.7563, 0.25]], "relaxed_in": "r²SCAN", "starting_structure": "a calculated one from the Alexandria database"}, "values": {"unscreened_plasma_energy_of_free_electrons_eV": 2.86, "least_unscreened_plasma_energy_over_polarisations_eV": 1.92, "polarisation_of_plasmon_and_onset": "along a", "lowest_plasmon_eV": 10.63, "interband_onset_eV": null, "reflectance_percent": {"450 nm": 56, "550 nm": 54, "633 nm": 53, "650 nm": 53}, "permittivity_at_633_nm": {"ε1": 0.85, "ε2": 20}, "dip_in_reflectance": {"wavelength_nm": 650, "reflectance_percent": 53}, "interband_ε2": {"0.5 eV": 72, "0.75 eV": 60, "1 eV": 42, "1.25 eV": 33, "1.5 eV": 25, "2 eV": 20, "3 eV": 16, "5 eV": 4.5}, "colour_CIELAB": {"L*": 79, "a*": -1, "b*": -2, "C*": 2}, "sunlight_absorbed_by_an_opaque_piece_percent": 40, "daylight_through_a_10_nm_film_percent": 21, "width_of_hyperbolic_range_eV": 0.0, "absorption_of_a_small_sphere_in_water_um2_per_um3": {"400 to 700 nm": 14, "700 to 1350 nm": 5.1}, "mean_interband_ε2_from_800_to_2500_nm": 45}, "ground_state": {"method": "r²SCAN", "program": "dft", "energy_above_hull_meV_per_atom": 89, "magnetic_order": "none"}, "notes_on_the_results": {"notes": ["The free electrons' plasma energy is 2.86 eV (3.6 along a, 1.9 along b and 2.8 along c). The plasmon is given for light polarised along a, where the crystal conducts best. That polarisation's ε₁ first rises through zero at 1.87 eV, but with an ε₂ of 18 that is too damped to count as a plasmon. The lowest zero that is sharp, or has little loss, is the plasmon at 10.63 eV.", "For light polarised along a, the ε₂ of the transitions between bands is already over 1 at 0.3 eV, the lowest energy that is looked at, so no onset is given. A clear window, in which it stays under 1 just above the plasmon, is looked for only where the plasmon lies under 5 eV.", "At 633 nm, depending on the polarisation, it reflects 51% along a, 51% along b and 57% along c, a contrast of 5 points by the unrounded values.", "The absorption of a small sphere of it in water has no strong, clear peak between 0.5 and 5 eV, but rises to 114 μm² per μm³ by 5 eV. The sphere's plasmon needs ε₁ near −3.5 and a small ε₂.", "From 1.25 eV to 1.88 eV, ε₁ is negative for one polarisation and positive for another, and that is the widest of several such stretches. But to count as hyperbolic it has to be larger in size than ε₂ in both, and no such range is 0.05 eV wide. Within that stretch it comes nearest at 1.60 eV, where ε is −5.2 + 22i along a, −9.4 + 24i along b and 2.1 + 25i along c."]}, "run_times": {"this_property": ["r²SCAN single point with independent-particle optics (8 atoms, 288 k-points, 144-point k-mesh for the optics, 183 bands, k·p interpolation between the k-points): 5.2 min on 4 vCPUs (Intel Xeon)."]}}